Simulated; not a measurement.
{"formula": "Mg3IrPd2", "space_group": "Cmmm", "property": "Bader charges", "method": {"name": "r²SCAN, with Bader's analysis of the density", "program": "our DFT code", "known_error": "In our tests on over 100 crystals, our DFT code's and VASP's mean charges of an element differed by 0.01 e in the median, and by about 0.3 e at most, in perchlorates, where our DFT code's match a calculation with all the electrons."}, "notes": ["Sites are numbered by element in the order of the structure's list, and are given only where an element's atoms differ by 0.05 e or more.", "A Bader charge is not an oxidation state: in a salt it's usually smaller, and in an alloy it also counts how the atoms share the space.", "Our own script averages the atoms' charges, and gives any maximum of the density on a bond between two like atoms of a non-metal or metalloid to those atoms.", "Electrons between the atoms, as in an electride, count as an atom's unless the density has a maximum there.", "The values leave out spin–orbit coupling."], "structure": {"cell": {"a": 4.428, "b": 13.285, "c": 6.229}, "sites": [["Mg", "4k", 0, 0, 0.2435], ["Mg", "8n", 0, 0.3316, 0.2432], ["Ir", "4i", 0, 0.1659, 0], ["Pd", "2b", 0.5, 0, 0], ["Pd", "2c", 0.5, 0, 0.5], ["Pd", "4j", 0, 0.1649, 0.5]], "relaxed_in": "r²SCAN", "starting_structure": "a calculated one from the Alexandria database"}, "values": {"mean_charges_e": {"Mg": 1.6, "Ir": -2.04, "Pd": -1.37}, "charges_of_unlike_sites_e": {"Pd1": -1.33, "Pd2": -1.4, "Pd3": -1.38}, "mean_basin_volumes_Å3": {"Mg": 5.2, "Ir": 27.6, "Pd": 24.2}}, "ground_state": {"method": "r²SCAN", "program": "our DFT code", "energy_above_hull_meV_per_atom": 2, "magnetic_order": "none"}, "run_times": {"this_property": ["Our DFT code, r²SCAN single point with Bader charges (12 atoms, 480 k-points): 49 s on 4 vCPUs (Intel Xeon)."]}}